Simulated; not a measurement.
{"material": "amorphous Ga₀.₈Hf₀.₂O₁.₆ on 4H-SiC", "family": "amorphous insulators on GaN and silicon carbide", "design": {"channel": "4H-SiC", "host": "Ga", "guest": "Hf", "share": 0.2, "nitrogen": 0}, "what": "one cell of amorphous Ga₀.₈Hf₀.₂O₁.₆", "formula": "Ga36Hf9O72", "method": "Quenched from the melt with the learned potential PET-MAD, which also gave the vibrations, and relaxed with its cell in r²SCAN (our DFT code). The gap with vibrations is from one snapshot, so its difference from the gap at rest is noisy. A gap is at Γ. It passes over one filled level for every 20 anions, and up to as many empty ones that are spread over fewer than ten atoms. The optical permittivity is from r²SCAN in VASP.", "check_against_measurements": {"summary": "Barriers for holes were compared with 18 photoemission values from three groups, mostly of simple oxides on GaN. A change of insulator within one group's values was 0.63 eV off, against 1.03 eV for predicting no change, but among the metal oxides alone it was hardly better than predicting no change. Barriers for electrons failed the same check (1.6 eV off, no better than no change), and oxynitrides, the interface's own dipole and the other properties are unchecked.", "properties": {"barrier for holes": {"bar": "missed, with an error in a change of 0.63 eV, where 0.5 was allowed and predicting no change gives 1.03", "least_change_taken_as_resolved": "0.65 eV"}}, "failed": {"barrier for electrons": "an error in a change of 1.63 eV, against a bar of 0.50 and 1.60 for predicting no change"}}, "known_limit": "Against 12 measured cases on GaN and SiC, ten of this method's conduction edges were within about 0.8 eV, as often high as low. MgO's was about 3 eV too low, and that of an oxide of Al and Ti 1.5 eV too high. So a change in the barrier for electrons between insulators was no better than predicting none.", "caveats": ["By our own rule, a cell is partly crystallised if its cations' strongest Bragg peak is over half a perfect crystal's. Glassy ones have 0.15 to 0.4 of it, and some lie between.", "The hybrid's gaps of these glasses can miss those of real films by about 2 eV either way. Silica's is 9.9 eV against a measured 8.9 (Afanas'ev and Stesmans, 2000), and MgO's barriers on GaN are 2.3 eV for holes and 0.1 for electrons, against a measured 1.2 and 2.8 (Supardan and colleagues, 2019)."], "quench_ps": 14.7, "partly_crystallised": false, "density_g_cm3": 5.917, "optical_permittivity_zz": 3.505, "gap_ev": {"r2scan": 3.081, "hse06": 4.217, "dielectric_dependent_pbe0": 5.309, "dielectric_dependent_pbe0_with_vibrations": 4.988}, "cations": {"Ga": {"anions_around": 4.472, "median_bond_angstrom": 1.892}, "Hf": {"anions_around": 6.222, "median_bond_angstrom": 2.113}}, "largest_force_left_ev_angstrom": 0.023, "structure_from_learned_potential": {"lattice_angstrom": [[11.412, 0.0, 0.0], [0.0, 11.412, 0.0], [0.0, 0.0, 11.412]], "sites_fractional": [["O", 0.4667, 0.234, 0.1672], ["O", 0.1704, 0.2674, 0.5741], ["O", 0.0106, 0.5481, 0.6324], ["O", 0.0734, 0.8213, 0.5684], ["Ga", 0.9287, 0.2202, 0.8691], ["O", 0.9551, 0.9704, 0.7464], ["O", 0.4218, 0.0389, 0.9067], ["Ga", 0.8265, 0.0396, 0.6896], ["Ga", 0.3743, 0.3859, 0.7495], ["Ga", 0.1216, 0.0923, 0.9824], ["O", 0.2224, 0.5767, 0.5401], ["Ga", 0.1905, 0.1735, 0.7093], ["Ga", 0.7891, 0.3163, 0.261], ["O", 0.1812, 0.1414, 0.3808], ["Ga", 0.3915, 0.647, 0.2578], ["O", 0.3382, 0.3083, 0.3378], ["Ga", 0.0712, 0.2613, 0.3592], ["Ga", 0.385, 0.2053, 0.9207], ["Ga", 0.8507, 0.5764, 0.6109], ["Ga", 0.4311, 0.8833, 0.4361], ["O", 0.0687, 0.4088, 0.4289], ["O", 0.6062, 0.7152, 0.7143], ["O", 0.9353, 0.382, 0.8517], ["O", 0.9588, 0.1396, 0.01], ["Ga", 0.1386, 0.4359, 0.5814], ["Ga", 0.7496, 0.8402, 0.9979], ["O", 0.6812, 0.7212, 0.0955], ["O", 0.3532, 0.0208, 0.2305], ["O", 0.0917, 0.5413, 0.1743], ["O", 0.3444, 0.851, 0.0607], ["O", 0.7388, 0.0319, 0.9699], ["Ga", 0.1012, 0.9082, 0.7259], ["O", 0.4452, 0.5376, 0.3621], ["Hf", 0.4765, 0.3891, 0.2606], ["Hf", 0.8634, 0.5566, 0.8843], ["O", 0.1542, 0.427, 0.9969], ["Ga", 0.6413, 0.57, 0.0508], ["Ga", 0.1308, 0.6052, 0.0194], ["O", 0.0905, 0.1978, 0.8355], ["O", 0.5449, 0.5714, 0.9175], ["O", 0.5862, 0.8612, 0.9384], ["O", 0.4242, 0.7414, 0.5311], ["O", 0.5695, 0.9736, 0.4024], ["O", 0.5798, 0.5255, 0.5665], ["O", 0.1312, 0.9919, 0.1251], ["Ga", 0.6541, 0.2665, 0.7268], ["Hf", 0.2559, 0.8809, 0.2207], ["O", 0.4744, 0.6327, 0.1208], ["O", 0.2463, 0.7028, 0.2814], ["O", 0.4775, 0.9464, 0.5986], ["O", 0.2617, 0.1727, 0.0313], ["O", 0.9082, 0.236, 0.3628], ["Hf", 0.2988, 0.1756, 0.2119], ["Ga", 0.0152, 0.8779, 0.1322], ["Hf", 0.5204, 0.8133, 0.0997], ["O", 0.6593, 0.2669, 0.5634], ["Hf", 0.4078, 0.564, 0.5362], ["O", 0.1345, 0.2727, 0.2094], ["O", 0.0344, 0.5871, 0.8922], ["O", 0.8142, 0.4788, 0.4908], ["O", 0.8719, 0.4466, 0.2453], ["Ga", 0.3013, 0.6713, 0.8083], ["Ga", 0.4072, 0.5121, 0.0033], ["O", 0.0513, 0.8372, 0.2907], ["Ga", 0.6871, 0.936, 0.299], ["O", 0.5812, 0.1223, 0.72], ["O", 0.8045, 0.1882, 0.7682], ["O", 0.1659, 0.7434, 0.7526], ["O", 0.8704, 0.9086, 0.0884], ["O", 0.7085, 0.9383, 0.7419], ["O", 0.7713, 0.0608, 0.5363], ["O", 0.6207, 0.9372, 0.1575], ["O", 0.6419, 0.3572, 0.3384], ["O", 0.8436, 0.738, 0.6017], ["Ga", 0.7523, 0.7844, 0.732], ["Ga", 0.6638, 0.4098, 0.4939], ["Ga", 0.9355, 0.4912, 0.3795], ["Ga", 0.8681, 0.0866, 0.4095], ["O", 0.4014, 0.5709, 0.7248], ["O", 0.1977, 0.4349, 0.7388], ["Ga", 0.6006, 0.2679, 0.071], ["Ga", 0.3178, 0.2618, 0.4933], ["O", 0.3385, 0.4577, 0.1547], ["Ga", 0.1809, 0.4105, 0.1501], ["O", 0.1705, 0.9663, 0.8773], ["Ga", 0.0902, 0.6745, 0.2619], ["O", 0.5563, 0.3873, 0.759], ["O", 0.7473, 0.232, 0.1281], ["O", 0.3703, 0.3914, 0.578], ["Ga", 0.3208, 0.9169, 0.9135], ["Hf", 0.9386, 0.8153, 0.4437], ["O", 0.8119, 0.7384, 0.8782], ["Ga", 0.824, 0.0782, 0.0984], ["O", 0.2846, 0.6177, 0.9571], ["O", 0.9865, 0.6456, 0.3892], ["Hf", 0.5981, 0.0281, 0.8717], ["O", 0.5756, 0.4256, 0.1111], ["O", 0.2692, 0.9111, 0.408], ["O", 0.3829, 0.8116, 0.8028], ["O", 0.5606, 0.2032, 0.9346], ["Ga", 0.1581, 0.0075, 0.4751], ["O", 0.9923, 0.9933, 0.4526], ["O", 0.7895, 0.8395, 0.3717], ["O", 0.102, 0.7483, 0.0947], ["Ga", 0.092, 0.4225, 0.8549], ["O", 0.1805, 0.0274, 0.6364], ["Ga", 0.4821, 0.8081, 0.6732], ["Ga", 0.1168, 0.6748, 0.6144], ["O", 0.7829, 0.5055, 0.017], ["O", 0.4269, 0.1523, 0.4959], ["O", 0.7987, 0.0551, 0.2667], ["Hf", 0.5737, 0.0887, 0.5443], ["O", 0.4413, 0.8054, 0.2776], ["O", 0.7614, 0.5359, 0.7403], ["O", 0.3806, 0.376, 0.9171], ["O", 0.335, 0.2202, 0.7626], ["Ga", 0.5844, 0.551, 0.7536]]}, "structure_after_r2scan": {"lattice_angstrom": [[11.045, 0.164, 0.315], [0.164, 11.662, -0.075], [0.315, -0.075, 11.489]], "sites_fractional": [["O", 0.482, 0.232, 0.1604], ["O", 0.1663, 0.2705, 0.5809], ["O", 0.9909, 0.5522, 0.6484], ["O", 0.0463, 0.8269, 0.6004], ["Ga", 0.9386, 0.1903, 0.8441], ["O", 0.97, 0.0369, 0.7486], ["O", 0.4297, 0.0419, 0.9109], ["Ga", 0.8223, 0.0498, 0.6809], ["Ga", 0.3694, 0.3919, 0.7438], ["Ga", 0.1279, 0.0912, 0.9889], ["O", 0.2081, 0.5868, 0.5586], ["Ga", 0.2133, 0.1703, 0.6997], ["Ga", 0.7971, 0.324, 0.2672], ["O", 0.1836, 0.1483, 0.383], ["Ga", 0.3897, 0.6536, 0.2638], ["O", 0.3543, 0.3046, 0.3373], ["Ga", 0.071, 0.2685, 0.3686], ["Ga", 0.3858, 0.2162, 0.9163], ["Ga", 0.8303, 0.5783, 0.5992], ["Ga", 0.4352, 0.8835, 0.4368], ["O", 0.0721, 0.4135, 0.4387], ["O", 0.6018, 0.7167, 0.7156], ["O", 0.9483, 0.3554, 0.8267], ["O", 0.9608, 0.1318, 0.9975], ["Ga", 0.131, 0.4425, 0.5928], ["Ga", 0.7696, 0.8045, 0.9894], ["O", 0.6899, 0.6997, 0.0848], ["O", 0.3542, 0.0256, 0.2283], ["O", 0.1046, 0.5428, 0.1825], ["O", 0.3516, 0.8535, 0.0648], ["O", 0.6963, 0.0914, 0.0086], ["Ga", 0.1032, 0.923, 0.7324], ["O", 0.429, 0.5367, 0.3595], ["Hf", 0.4845, 0.3942, 0.2486], ["Hf", 0.8832, 0.5249, 0.8504], ["O", 0.1129, 0.4194, 0.0069], ["Ga", 0.65, 0.5513, 0.0372], ["Ga", 0.1044, 0.591, 0.0178], ["O", 0.1176, 0.2016, 0.8394], ["O", 0.5413, 0.5645, 0.917], ["O", 0.6125, 0.8671, 0.9469], ["O", 0.4187, 0.7436, 0.5302], ["O", 0.5645, 0.9882, 0.3965], ["O", 0.576, 0.531, 0.5621], ["O", 0.1274, 0.9836, 0.1202], ["Ga", 0.6306, 0.2591, 0.7407], ["Hf", 0.2527, 0.8922, 0.2255], ["O", 0.4745, 0.6256, 0.1249], ["O", 0.2405, 0.7174, 0.2634], ["O", 0.4847, 0.939, 0.595], ["O", 0.264, 0.1756, 0.034], ["O", 0.9065, 0.2348, 0.3699], ["Hf", 0.3109, 0.1815, 0.2113], ["Ga", 0.003, 0.8783, 0.1289], ["Hf", 0.5308, 0.8024, 0.1037], ["O", 0.6436, 0.2635, 0.5695], ["Hf", 0.3991, 0.5701, 0.5358], ["O", 0.1402, 0.2754, 0.2181], ["O", 0.0391, 0.5884, 0.8779], ["O", 0.8123, 0.4742, 0.485], ["O", 0.8928, 0.4419, 0.2455], ["Ga", 0.2927, 0.6778, 0.8224], ["Ga", 0.399, 0.511, 0.0007], ["O", 0.0472, 0.8472, 0.2857], ["Ga", 0.6943, 0.9368, 0.3024], ["O", 0.5829, 0.1061, 0.7193], ["O", 0.7874, 0.1849, 0.7742], ["O", 0.1634, 0.7596, 0.764], ["O", 0.8676, 0.9149, 0.0543], ["O", 0.7345, 0.9366, 0.7564], ["O", 0.7687, 0.0601, 0.5318], ["O", 0.6335, 0.913, 0.1666], ["O", 0.6414, 0.364, 0.3425], ["O", 0.8307, 0.7348, 0.5903], ["Ga", 0.7498, 0.7808, 0.7322], ["Ga", 0.6571, 0.403, 0.5008], ["Ga", 0.944, 0.4988, 0.3767], ["Ga", 0.8756, 0.0846, 0.4041], ["O", 0.3938, 0.5798, 0.7259], ["O", 0.1966, 0.4322, 0.7417], ["Ga", 0.6231, 0.2464, 0.0594], ["Ga", 0.318, 0.2726, 0.4904], ["O", 0.341, 0.4405, 0.1441], ["Ga", 0.1773, 0.4061, 0.1465], ["O", 0.1765, 0.9714, 0.8795], ["Ga", 0.0809, 0.6828, 0.2501], ["O", 0.5427, 0.3942, 0.7471], ["O", 0.765, 0.2364, 0.1433], ["O", 0.3662, 0.4005, 0.5702], ["Ga", 0.3297, 0.9206, 0.9211], ["Hf", 0.9423, 0.8188, 0.4517], ["O", 0.8249, 0.7213, 0.8578], ["Ga", 0.8275, 0.0827, 0.0987], ["O", 0.2709, 0.616, 0.9666], ["O", 0.9853, 0.6522, 0.3881], ["Hf", 0.6097, 0.0298, 0.8777], ["O", 0.5938, 0.4124, 0.1018], ["O", 0.2687, 0.9131, 0.4098], ["O", 0.3863, 0.8096, 0.8137], ["O", 0.5592, 0.2254, 0.9115], ["Ga", 0.1648, 0.0223, 0.4778], ["O", 0.9988, 0.9947, 0.4606], ["O", 0.7917, 0.8471, 0.3852], ["O", 0.0437, 0.7287, 0.0941], ["Ga", 0.112, 0.3677, 0.8616], ["O", 0.1946, 0.0259, 0.6358], ["Ga", 0.4748, 0.8058, 0.6706], ["Ga", 0.095, 0.68, 0.6462], ["O", 0.7994, 0.4967, 0.9927], ["O", 0.4041, 0.1472, 0.5195], ["O", 0.8208, 0.0404, 0.2606], ["Hf", 0.5653, 0.0908, 0.5465], ["O", 0.4481, 0.8034, 0.2823], ["O", 0.7496, 0.5291, 0.7319], ["O", 0.3558, 0.382, 0.9127], ["O", 0.3511, 0.2246, 0.7574], ["Ga", 0.5762, 0.5536, 0.7503]]}, "run_times": ["r²SCAN and HSE06 on the channel's crystal in our DFT code (8 atoms): 8 s on 16 vCPUs (Intel Xeon).", "melt, quench and vibrations of the glass with PET-MAD, 6 runs (117 atoms): 2,492 to 3,789 s each on 4 vCPUs (AMD EPYC).", "r²SCAN relaxation of the glass in our DFT code, 6 runs (117 atoms): 137 to 521 s each on 16 vCPUs (AMD EPYC, Intel Xeon).", "levels of the glass in our DFT code, once with HSE06 and twice with dielectric-dependent PBE0, 6 runs (117 atoms): 489 to 868 s each on 16 vCPUs (AMD EPYC).", "melt and quench of the insulator on the channel with PET-MAD, 10 runs (284 atoms): 675 to 10,077 s each on 16 vCPUs (AMD EPYC, Intel Xeon).", "r²SCAN relaxation of the stack in our DFT code, 10 runs (380 atoms): 184 to 358 s each on 16 vCPUs (AMD EPYC, Intel Xeon)."]}